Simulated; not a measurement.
{"formula": "Ag2Cr3TaS8", "space_group": "Pmna", "property": "magnetic ground state among collinear orders", "method": {"name": "r²SCAN", "program": "dft", "known_error": "On insulators without a U in our tests, it told rightly whether a magnet has a net moment or is an antiferromagnet in 124 of 135, missed measured ordered moments by 0.4 μB on average, and gave an order to 9 of 22 that really have none. Its competing phases and elements may have used any of our builds. Put on one zero, their energies agreed within 0.13 meV per atom in nine of ten, but about one magnetic run in fifty ended in another state."}, "notes": ["The moments are spins alone, and a site's is that within a sphere whose radius is about 0.4 of its atom's shortest bond.", "A label such as Cr1 counts that element's sites, in the structure's order.", "The values with spin–orbit coupling rest on a further run, with no atom moved and the spins started along c. All the others leave it out."], "caution": "Some of these results are doubtful; see the notes after them.", "structure": {"cell": {"a": 7.306, "b": 7.204, "c": 10.264}, "sites": [["Ag", "4h", 0, 0.2321, 0.3731], ["Cr", "2a", 0, 0, 0], ["Cr", "4g", 0.25, 0.7438, 0.25], ["Ta", "2d", 0, 0.5, 0], ["S", "4h", 0, 0.0397, 0.7662], ["S", "4h", 0, 0.4835, 0.7617], ["S", "8i", 0.2269, 0.2489, 0.9873]], "relaxed_in": "r²SCAN", "starting_structure": "a calculated one from the Alexandria database"}, "values": {"magnetic_order": "antiferromagnetic", "kind_of_order_is_decided_in_this_method": true, "net_moment_μB_per_formula_unit": 0.0, "site_moments_μB": {"Cr1": [2.79, -2.79], "Cr2": [2.79, -2.79], "S1": [0.09, -0.09], "S2": [0.04, -0.04], "S3": [0.05, -0.05]}, "with_spin_orbit": {"sizes_of_spin_moments_μB": {"Cr": 2.79}}, "without_it_on_the_same_k_points": {"sizes_of_spin_moments_μB": {"Cr": 2.79}}, "list_of_orders": [{"order": "the ground state's order (spins opposed in none of the Cr1–Cr2 pairs at 3.65 Å, all at 6.22 Å and none of the Cr1–Cr1 pairs at 6.30 Å)", "energy_meV_per_magnetic_atom": -4.2}, {"order": "parallel spins", "energy_meV_per_magnetic_atom": 0}, {"order": "spins opposed in half of the Cr1–Cr2 pairs at 3.65 Å, half at 6.22 Å and none of the Cr1–Cr1 pairs at 6.30 Å", "energy_meV_per_magnetic_atom": 13.9}, {"order": "spins opposed in all of the Cr1–Cr2 pairs at 3.65 Å, none at 6.22 Å and none of the Cr1–Cr1 pairs at 6.30 Å", "energy_meV_per_magnetic_atom": 35}]}, "ground_state": {"method": "r²SCAN", "program": "dft", "energy_above_hull_meV_per_atom": 0}, "notes_on_the_results": {"notes": ["By their coarse meshes of k-points, the list's energies can be several meV off.", "Spins are parallel out to 3.65 Å, and opposed in all of the Cr1–Cr2 pairs at 6.22 Å and in all of the Cr2–Cr2 pairs at 6.22 Å. The spins form (010) layers 1.9 to 3.5 Å apart, three up and three down.", "This is the lowest state found from 18 collinear starts. The list's distances and energies, per Cr, are from rougher runs with fewer k-points, on the structure relaxed from parallel spins. With the full k-points, and relaxed only where that promised a gain, this state lies 4.0 meV per Cr below parallel spins. Relaxing this order promised next to no gain, so its structure is the one to which the parallel start relaxed. The list leaves out further states, from +14.5 up.", "Without a U, the gap in r²SCAN of a compound with moments on an open d shell can be several times too narrow."]}}